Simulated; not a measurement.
{"formula": "Sc6Mg5Al", "space_group": "Cmmm", "property": "optical response and colour of a metal", "method": {"name": "r²SCAN", "program": "dft", "known_error": "In our tests on 21 metals, its reflectance near 633 nm missed the measured one by 4 percentage points in the median, but by 19 to 28 in copper, TiN and AuAl₂, and in an earlier test by 38 in VN."}, "notes": ["The spectrum is that of independent particles, without local fields or spin–orbit coupling. The free electrons' damping isn't calculated, but taken as 0.1 eV. The transitions between bands are smeared by 0.1 eV, and their lifetimes, which would smooth peaks and dips, are left out.", "A reflectance is a flat surface's at normal incidence, and the colour is that of its mirror reflection in daylight. They and ε are means over polarisations. The film is free-standing and has that mean ε, and the sunlight is AM1.5G. The sphere is far smaller than the wavelength, and a value for a range is a mean over photon energy.", "The lowest plasmon is taken as the first energy at which ε₁ rises through zero with an ε₂ under 2, or under 5 if that zero is sharp. The strongest peak of energy loss can lie far higher. Over 8 eV ε₁ often grazes zero, so the plasmon can be many eV wide, and another zero could have counted. Its energy hasn't been tested against measurement."], "values": {"unscreened_plasma_energy_of_free_electrons_eV": 3.26, "least_unscreened_plasma_energy_over_polarisations_eV": 2.98, "polarisation_of_plasmon_and_onset": "along a", "lowest_plasmon_eV": 12.31, "interband_onset_eV": null, "reflectance_percent": {"450 nm": 58, "550 nm": 57, "633 nm": 58, "650 nm": 58}, "permittivity_at_633_nm": {"ε1": -4.8, "ε2": 19}, "interband_ε2": {"0.5 eV": 25, "0.75 eV": 25, "1 eV": 20, "1.25 eV": 21, "1.5 eV": 25, "2 eV": 18, "3 eV": 7.1, "5 eV": 8.2}, "plasmonic_quality_−ε1/ε2_at_633_nm": 0.25, "colour_CIELAB": {"L*": 81, "a*": 0, "b*": 0, "C*": 0}, "sunlight_absorbed_by_an_opaque_piece_percent": 42, "daylight_through_a_10_nm_film_percent": 27, "width_of_hyperbolic_range_eV": 0.0, "absorption_of_a_small_sphere_in_water_um2_per_um3": {"400 to 700 nm": 23, "700 to 1350 nm": 6.0}, "mean_interband_ε2_from_800_to_2500_nm": 23}, "structure": {"cell": {"a": 5.024, "b": 15.094, "c": 7.109}, "sites": [["Sc", "4k", 0, 0, 0.26], ["Sc", "8n", 0, 0.3382, 0.2566], ["Mg", "2b", 0.5, 0, 0], ["Mg", "4i", 0, 0.1681, 0], ["Mg", "4j", 0, 0.1707, 0.5], ["Al", "2c", 0.5, 0, 0.5]], "relaxed_in": "r²SCAN", "starting_structure": "a calculated one from the Alexandria database"}, "ground_state": {"method": "r²SCAN", "program": "dft", "energy_above_hull_meV_per_atom": 1, "magnetic_order": "none"}, "notes_on_the_results": {"notes": ["The free electrons' plasma energy is 3.26 eV (3.6 along a, 3.1 along b and 3.0 along c). The plasmon is given for light polarised along a, where the crystal conducts best. That polarisation's ε₁ first rises through zero at 1.04 eV, but with an ε₂ of 19 that is too damped to count as a plasmon. The lowest zero that is sharp, or has little loss, is the plasmon at 12.31 eV.", "Up to 8 eV, the mean ε₂ of the transitions between bands has local peaks of 25 at 1.5 eV and 12 at 5.4 eV. For light polarised along a, the ε₂ of the transitions between bands is already over 1 at 0.3 eV, the lowest energy that is looked at, so no onset is given. A clear window, in which it stays under 1 just above the plasmon, is looked for only where the plasmon lies under 5 eV.", "Between 0.5 and 5 eV, a small sphere of it in water absorbs with its most prominent peak at 3.51 eV, where its cross-section for each volume is 70 μm² per μm³ and ε is −2.3 + 4.7i for the polarisation that absorbs most. The sphere's plasmon needs ε₁ near −3.5 and a small ε₂.", "From 1.52 eV to 1.69 eV, ε₁ is negative for one polarisation and positive for another, and that is the widest of several such stretches. But to count as hyperbolic it has to be larger in size than ε₂ in both, and no such range is 0.05 eV wide. Within that stretch it comes nearest at 1.57 eV, where ε is −2.1 + 26i along a, −1.2 + 27i along b and 1.8 + 22i along c."]}, "run_times": {"this_property": ["r²SCAN single point with independent-particle optics (12 atoms, 216 k-points, 108-point k-mesh for the optics, 168 bands, k·p interpolation between the k-points): 2.3 min on 4 vCPUs (AMD EPYC)."]}}